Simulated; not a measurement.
{"material": "amorphous Zr₀.₉Ba₀.₁O₁.₃₈N₀.₃₅ on GaN", "family": "amorphous insulators on GaN and silicon carbide", "design": {"channel": "GaN", "host": "Zr", "guest": "Ba", "share": 0.1, "nitrogen": 0.2}, "what": "one periodic stack of amorphous Zr₀.₉Ba₀.₁O₁.₃₈N₀.₃₅ and GaN(0001), with two interfaces", "formula": "Ba4Ga120Zr36H18N136O61", "method": "Quenched from the melt with the learned potential PET-MAD, and partly relaxed in r²SCAN with the channel's inner planes held. The barriers use this stack's line-up, HSE06 edges for the channel, and dielectric-dependent PBE0 edges for the vibrating glass. The channel is two mirrored halves, whose backs are capped with hydrogen and face each other across a gap.", "check_against_measurements": {"summary": "Barriers for holes were compared with 18 photoemission values from three groups, mostly of simple oxides on GaN. A change of insulator within one group's values was 0.63 eV off, against 1.03 eV for predicting no change, but among the metal oxides alone it was hardly better than predicting no change. Barriers for electrons failed the same check (1.6 eV off, no better than no change), and oxynitrides, the interface's own dipole and the other properties are unchecked.", "properties": {"barrier for holes": {"bar": "missed, with an error in a change of 0.63 eV, where 0.5 was allowed and predicting no change gives 1.03", "least_change_taken_as_resolved": "0.65 eV"}}, "failed": {"barrier for electrons": "an error in a change of 1.63 eV, against a bar of 0.50 and 1.60 for predicting no change"}}, "known_limit": "Against 12 measured cases on GaN and SiC, ten of this method's conduction edges were within about 0.8 eV, as often high as low. MgO's was about 3 eV too low, and that of an oxide of Al and Ti 1.5 eV too high. So a change in the barrier for electrons between insulators was no better than predicting none.", "caveats": ["By our own rule, a cell is partly crystallised if its cations' strongest Bragg peak is over half a perfect crystal's. Glassy ones have 0.15 to 0.4 of it, and some lie between.", "The hybrid's gaps of these glasses can miss those of real films by about 2 eV either way. Silica's is 9.9 eV against a measured 8.9 (Afanas'ev and Stesmans, 2000), and MgO's barriers on GaN are 2.3 eV for holes and 0.1 for electrons, against a measured 1.2 and 2.8 (Supardan and colleagues, 2019)."], "against_photoemission": "This very pair wasn't compared. In the check's ZrO₂ on GaN, the insulator's conduction edge over the channel's valence edge is 0.32 eV below one group's measured value, and the barrier for holes is 0.75 eV above one group's measured value. Nitrogen moves the valence edge, and this design may miss by another amount.", "quench_ps": 13.8, "partly_crystallised": false, "strongest_bragg_peak_of_the_cations": 0.343, "barriers_ev": {"electrons": 1.167, "holes": 0.207}, "r2scan_gap_at_one_k_point_ev": 1.825, "largest_force_left_ev_angstrom": 0.066, "structure_from_learned_potential": {"lattice_angstrom": [[9.567, 5.524, 0.0], [-9.567, 5.524, 0.0], [0.0, 0.0, 46.265]], "sites_fractional": [["Ga", 0.9962, 0.4982, 0.6066], ["Ga", 0.1656, 0.8357, 0.6051], ["Ga", 0.998, 0.001, 0.5984], ["Ga", 0.1606, 0.3356, 0.6062], ["Ga", 0.3272, 0.6677, 0.6066], ["Ga", 0.3293, 0.1639, 0.606], ["Ga", 0.4928, 0.4982, 0.6097], ["Ga", 0.6623, 0.8304, 0.6093], ["Ga", 0.5027, 0.0031, 0.6053], ["Ga", 0.672, 0.349, 0.6062], ["Ga", 0.8334, 0.6747, 0.6056], ["Ga", 0.8337, 0.1646, 0.6115], ["N", 0.1606, 0.6665, 0.5919], ["N", 0.3336, 0.0011, 0.5923], ["N", 0.165, 0.1699, 0.5921], ["N", 0.3292, 0.5001, 0.5934], ["N", 0.5001, 0.8333, 0.5926], ["N", 0.4958, 0.333, 0.5934], ["N", 0.6587, 0.6648, 0.5934], ["N", 0.8281, 0.9983, 0.5941], ["N", 0.6735, 0.1763, 0.5949], ["N", 0.8379, 0.51, 0.5918], ["N", 0.0006, 0.8369, 0.5907], ["N", 0.9927, 0.3292, 0.5933], ["Ga", 0.1659, 0.6661, 0.5501], ["Ga", 0.3337, 0.0001, 0.55], ["Ga", 0.1684, 0.169, 0.5493], ["Ga", 0.3338, 0.5006, 0.5509], ["Ga", 0.5, 0.8326, 0.5506], ["Ga", 0.5, 0.3342, 0.5508], ["Ga", 0.6645, 0.6662, 0.5511], ["Ga", 0.8297, 0.9997, 0.5502], ["Ga", 0.6687, 0.1688, 0.5514], ["Ga", 0.8345, 0.5014, 0.55], ["Ga", 0.9999, 0.8318, 0.5487], ["Ga", 0.9984, 0.3324, 0.5508], ["N", 0.0, 0.5, 0.5365], ["N", 0.1667, 0.8333, 0.5365], ["N", 0.0, 0.0, 0.5365], ["N", 0.1667, 0.3333, 0.5365], ["N", 0.3333, 0.6667, 0.5365], ["N", 0.3333, 0.1667, 0.5365], ["N", 0.5, 0.5, 0.5365], ["N", 0.6667, 0.8333, 0.5365], ["N", 0.5, 0.0, 0.5365], ["N", 0.6667, 0.3333, 0.5365], ["N", 0.8333, 0.6667, 0.5365], ["N", 0.8333, 0.1667, 0.5365], ["Ga", 0.0, 0.5, 0.4942], ["Ga", 0.1667, 0.8333, 0.4942], ["Ga", 0.0, 0.0, 0.4942], ["Ga", 0.1667, 0.3333, 0.4942], ["Ga", 0.3333, 0.6667, 0.4942], ["Ga", 0.3333, 0.1667, 0.4942], ["Ga", 0.5, 0.5, 0.4942], ["Ga", 0.6667, 0.8333, 0.4942], ["Ga", 0.5, 0.0, 0.4942], ["Ga", 0.6667, 0.3333, 0.4942], ["Ga", 0.8333, 0.6667, 0.4942], ["Ga", 0.8333, 0.1667, 0.4942], ["N", 0.1667, 0.6667, 0.4803], ["N", 0.3333, 1.0, 0.4803], ["N", 0.1667, 0.1667, 0.4803], ["N", 0.3333, 0.5, 0.4803], ["N", 0.5, 0.8333, 0.4803], ["N", 0.5, 0.3333, 0.4803], ["N", 0.6667, 0.6667, 0.4803], ["N", 0.8333, 1.0, 0.4803], ["N", 0.6667, 0.1667, 0.4803], ["N", 0.8333, 0.5, 0.4803], ["N", 0.0, 0.8333, 0.4803], ["N", 1.0, 0.3333, 0.4803], ["Ga", 0.1667, 0.6667, 0.438], ["Ga", 0.3333, 1.0, 0.438], ["Ga", 0.1667, 0.1667, 0.438], ["Ga", 0.3333, 0.5, 0.438], ["Ga", 0.5, 0.8333, 0.438], ["Ga", 0.5, 0.3333, 0.438], ["Ga", 0.6667, 0.6667, 0.438], ["Ga", 0.8333, 1.0, 0.438], ["Ga", 0.6667, 0.1667, 0.438], ["Ga", 0.8333, 0.5, 0.438], ["Ga", 0.0, 0.8333, 0.438], ["Ga", 1.0, 0.3333, 0.438], ["N", 0.0, 0.5, 0.4242], ["N", 0.1667, 0.8333, 0.4242], ["N", 0.0, 0.0, 0.4242], ["N", 0.1667, 0.3333, 0.4242], ["N", 0.3333, 0.6667, 0.4242], ["N", 0.3333, 0.1667, 0.4242], ["N", 0.5, 0.5, 0.4242], ["N", 0.6667, 0.8333, 0.4242], ["N", 0.5, 0.0, 0.4242], ["N", 0.6667, 0.3333, 0.4242], ["N", 0.8333, 0.6667, 0.4242], ["N", 0.8333, 0.1667, 0.4242], ["Ga", 0.0, 0.5, 0.3819], ["Ga", 0.1667, 0.8333, 0.3819], ["Ga", 0.0, 0.0, 0.3819], ["Ga", 0.1667, 0.3333, 0.3819], ["Ga", 0.3333, 0.6667, 0.3819], ["Ga", 0.3333, 0.1667, 0.3819], ["Ga", 0.5, 0.5, 0.3819], ["Ga", 0.6667, 0.8333, 0.3819], ["Ga", 0.5, 0.0, 0.3819], ["Ga", 0.6667, 0.3333, 0.3819], ["Ga", 0.8333, 0.6667, 0.3819], ["Ga", 0.8333, 0.1667, 0.3819], ["N", 0.1667, 0.6667, 0.3681], ["N", 0.3333, 1.0, 0.3681], ["N", 0.1667, 0.1667, 0.3681], ["N", 0.3333, 0.5, 0.3681], ["N", 0.5, 0.8333, 0.3681], ["N", 0.5, 0.3333, 0.3681], ["N", 0.6667, 0.6667, 0.3681], ["N", 0.8333, 1.0, 0.3681], ["N", 0.6667, 0.1667, 0.3681], ["N", 0.8333, 0.5, 0.3681], ["N", 0.0, 0.8333, 0.3681], ["N", 1.0, 0.3333, 0.3681], ["H", 0.3333, 1.0, 0.346], ["H", 0.1667, 0.1667, 0.346], ["H", 0.3333, 0.5, 0.346], ["H", 0.5, 0.8333, 0.346], ["H", 0.6667, 0.6667, 0.346], ["H", 0.6667, 0.1667, 0.346], ["H", 0.8333, 0.5, 0.346], ["H", 0.0, 0.8333, 0.346], ["H", 1.0, 0.3333, 0.346], ["Ga", 0.0061, 0.5074, 0.0018], ["Ga", 0.1697, 0.8396, 0.0021], ["Ga", 0.0005, 0.0049, 1.0], ["Ga", 0.1736, 0.3406, 0.0012], ["Ga", 0.337, 0.6719, 0.9994], ["Ga", 0.338, 0.1681, 0.0], ["Ga", 0.5039, 0.5054, 0.9993], ["Ga", 0.6731, 0.8395, 0.9979], ["Ga", 0.5011, 0.0012, 0.9991], ["Ga", 0.6694, 0.337, 0.0017], ["Ga", 0.8353, 0.6696, 0.0006], ["Ga", 0.8388, 0.1734, 0.0034], ["N", 0.1719, 0.6729, 0.0144], ["N", 0.3373, 0.0036, 0.0149], ["N", 0.1699, 0.1698, 0.0136], ["N", 0.3396, 0.5065, 0.0142], ["N", 0.5062, 0.8369, 0.0127], ["N", 0.5029, 0.3383, 0.0136], ["N", 0.6692, 0.6718, 0.013], ["N", 0.8348, 0.0035, 0.0142], ["N", 0.6672, 0.1688, 0.0139], ["N", 0.8359, 0.5036, 0.0145], ["N", 0.0003, 0.8383, 0.0139], ["N", 0.0075, 0.341, 0.0148], ["Ga", 0.1682, 0.6676, 0.0565], ["Ga", 0.3344, 0.0007, 0.0565], ["Ga", 0.1671, 0.1668, 0.056], ["Ga", 0.3347, 0.5013, 0.0561], ["Ga", 0.5013, 0.8338, 0.0553], ["Ga", 0.5, 0.3342, 0.0561], ["Ga", 0.6666, 0.6676, 0.0557], ["Ga", 0.8331, 0.9992, 0.0563], ["Ga", 0.6656, 0.1662, 0.0564], ["Ga", 0.8336, 0.5006, 0.0566], ["Ga", 0.9999, 0.8342, 0.0562], ["Ga", 0.0017, 0.3347, 0.0568], ["N", 0.0, 0.5, 0.07], ["N", 0.1667, 0.8333, 0.07], ["N", 0.0, 0.0, 0.07], ["N", 0.1667, 0.3333, 0.07], ["N", 0.3333, 0.6667, 0.07], ["N", 0.3333, 0.1667, 0.07], ["N", 0.5, 0.5, 0.07], ["N", 0.6667, 0.8333, 0.07], ["N", 0.5, 0.0, 0.07], ["N", 0.6667, 0.3333, 0.07], ["N", 0.8333, 0.6667, 0.07], ["N", 0.8333, 0.1667, 0.07], ["Ga", 0.0, 0.5, 0.1123], ["Ga", 0.1667, 0.8333, 0.1123], ["Ga", 0.0, 0.0, 0.1123], ["Ga", 0.1667, 0.3333, 0.1123], ["Ga", 0.3333, 0.6667, 0.1123], ["Ga", 0.3333, 0.1667, 0.1123], ["Ga", 0.5, 0.5, 0.1123], ["Ga", 0.6667, 0.8333, 0.1123], ["Ga", 0.5, 0.0, 0.1123], ["Ga", 0.6667, 0.3333, 0.1123], ["Ga", 0.8333, 0.6667, 0.1123], ["Ga", 0.8333, 0.1667, 0.1123], ["N", 0.1667, 0.6667, 0.1261], ["N", 0.3333, 1.0, 0.1261], ["N", 0.1667, 0.1667, 0.1261], ["N", 0.3333, 0.5, 0.1261], ["N", 0.5, 0.8333, 0.1261], ["N", 0.5, 0.3333, 0.1261], ["N", 0.6667, 0.6667, 0.1261], ["N", 0.8333, 1.0, 0.1261], ["N", 0.6667, 0.1667, 0.1261], ["N", 0.8333, 0.5, 0.1261], ["N", 0.0, 0.8333, 0.1261], ["N", 1.0, 0.3333, 0.1261], ["Ga", 0.1667, 0.6667, 0.1684], ["Ga", 0.3333, 1.0, 0.1684], ["Ga", 0.1667, 0.1667, 0.1684], ["Ga", 0.3333, 0.5, 0.1684], ["Ga", 0.5, 0.8333, 0.1684], ["Ga", 0.5, 0.3333, 0.1684], ["Ga", 0.6667, 0.6667, 0.1684], ["Ga", 0.8333, 1.0, 0.1684], ["Ga", 0.6667, 0.1667, 0.1684], ["Ga", 0.8333, 0.5, 0.1684], ["Ga", 0.0, 0.8333, 0.1684], ["Ga", 1.0, 0.3333, 0.1684], ["N", 0.0, 0.5, 0.1822], ["N", 0.1667, 0.8333, 0.1822], ["N", 0.0, 0.0, 0.1822], ["N", 0.1667, 0.3333, 0.1822], ["N", 0.3333, 0.6667, 0.1822], ["N", 0.3333, 0.1667, 0.1822], ["N", 0.5, 0.5, 0.1822], ["N", 0.6667, 0.8333, 0.1822], ["N", 0.5, 0.0, 0.1822], ["N", 0.6667, 0.3333, 0.1822], ["N", 0.8333, 0.6667, 0.1822], ["N", 0.8333, 0.1667, 0.1822], ["Ga", 0.0, 0.5, 0.2245], ["Ga", 0.1667, 0.8333, 0.2245], ["Ga", 0.0, 0.0, 0.2245], ["Ga", 0.1667, 0.3333, 0.2245], ["Ga", 0.3333, 0.6667, 0.2245], ["Ga", 0.3333, 0.1667, 0.2245], ["Ga", 0.5, 0.5, 0.2245], ["Ga", 0.6667, 0.8333, 0.2245], ["Ga", 0.5, 0.0, 0.2245], ["Ga", 0.6667, 0.3333, 0.2245], ["Ga", 0.8333, 0.6667, 0.2245], ["Ga", 0.8333, 0.1667, 0.2245], ["N", 0.1667, 0.6667, 0.2384], ["N", 0.3333, 1.0, 0.2384], ["N", 0.1667, 0.1667, 0.2384], ["N", 0.3333, 0.5, 0.2384], ["N", 0.5, 0.8333, 0.2384], ["N", 0.5, 0.3333, 0.2384], ["N", 0.6667, 0.6667, 0.2384], ["N", 0.8333, 1.0, 0.2384], ["N", 0.6667, 0.1667, 0.2384], ["N", 0.8333, 0.5, 0.2384], ["N", 0.0, 0.8333, 0.2384], ["N", 1.0, 0.3333, 0.2384], ["H", 0.3333, 1.0, 0.2604], ["H", 0.1667, 0.1667, 0.2604], ["H", 0.3333, 0.5, 0.2604], ["H", 0.5, 0.8333, 0.2604], ["H", 0.6667, 0.6667, 0.2604], ["H", 0.6667, 0.1667, 0.2604], ["H", 0.8333, 0.5, 0.2604], ["H", 0.0, 0.8333, 0.2604], ["H", 1.0, 0.3333, 0.2604], ["Zr", 0.6873, 0.5689, 0.6662], ["Zr", 0.7447, 0.1603, 0.7305], ["Zr", 0.63, 0.6824, 0.814], ["O", 0.6975, 0.4178, 0.644], ["Zr", 0.0112, 0.6896, 0.9347], ["O", 0.8102, 0.3052, 0.6959], ["Zr", 0.8862, 0.5033, 0.7145], ["Zr", 0.1421, 0.304, 0.8741], ["Zr", 0.9582, 0.8178, 0.7277], ["O", 0.7609, 0.1754, 0.9124], ["O", 0.149, 0.4115, 0.8357], ["O", 0.4819, 0.6611, 0.8432], ["O", 0.143, 0.3169, 0.6465], ["O", 0.4285, 0.6784, 0.6981], ["O", 0.0466, 0.0627, 0.8638], ["O", 0.3849, 0.7728, 0.7446], ["Zr", 0.007, 0.3268, 0.6798], ["O", 0.5137, 0.2075, 0.8483], ["O", 0.1925, 0.0423, 0.9093], ["O", 0.8375, 0.6718, 0.9604], ["O", 0.7752, 0.9246, 0.8977], ["O", 0.6595, 0.8496, 0.6505], ["O", 0.5197, 0.0075, 0.6443], ["N", 0.2967, 0.18, 0.7008], ["Zr", 0.8453, 0.4938, 0.784], ["O", 0.383, 0.9186, 0.8052], ["Zr", 0.9103, 0.3109, 0.827], ["O", 0.6918, 0.4771, 0.704], ["Zr", 0.5643, 0.0846, 0.8048], ["O", 0.9956, 0.0364, 0.9599], ["N", 0.168, 0.933, 0.7356], ["O", 0.6399, 0.9604, 0.7052], ["O", 0.523, 0.6533, 0.9099], ["Zr", 0.469, 0.8313, 0.6677], ["Zr", 0.5683, 0.7547, 0.7332], ["O", 0.4113, 0.43, 0.8016], ["Zr", 0.5089, 0.3307, 0.9333], ["O", 0.9846, 0.7104, 0.8537], ["Zr", 0.8138, 0.9745, 0.6828], ["N", 0.6867, 0.0791, 0.8416], ["O", 0.1603, 0.8437, 0.9622], ["Ba", 0.245, 0.6965, 0.8405], ["N", 0.1913, 0.3522, 0.7041], ["Ba", 0.5574, 0.2034, 0.6745], ["N", 0.3037, 0.6855, 0.646], ["O", 0.1755, 0.8062, 0.9072], ["O", 0.9121, 0.6387, 0.7506], ["Ba", 0.1901, 1.0, 0.7964], ["O", 0.6771, 0.3414, 0.9602], ["O", 0.5372, 0.1182, 0.7305], ["Zr", 0.6596, 0.1884, 0.8749], ["Ba", 0.4845, 0.3448, 0.7444], ["Zr", 0.3551, 0.9276, 0.7313], ["N", 0.8939, 0.7475, 0.9062], ["Zr", 0.8379, 0.3468, 0.9396], ["O", 0.6444, 0.5038, 0.9069], ["Zr", 0.3423, 0.5246, 0.9342], ["O", 0.185, 0.4793, 0.7669], ["O", 0.1359, 0.8406, 0.6445], ["N", 0.3444, 0.3296, 0.9103], ["O", 0.3306, 0.6554, 0.96], ["O", 0.9953, 0.5152, 0.9617], ["Zr", 0.5367, 0.3638, 0.8185], ["N", 0.3458, 0.1636, 0.959], ["Zr", 0.3045, 0.3255, 0.6691], ["Zr", 0.1976, 0.9856, 0.679], ["O", 0.7502, 0.7897, 0.7099], ["O", 0.5157, 0.5128, 0.9582], ["Zr", 0.0639, 0.8855, 0.8784], ["O", 0.8211, 0.364, 0.7504], ["Zr", 0.1786, 0.1785, 0.9386], ["O", 0.7975, 0.378, 0.8623], ["O", 0.6443, 0.7877, 0.7757], ["O", 0.4582, 0.1925, 0.7916], ["Zr", 0.3322, 0.9839, 0.9354], ["O", 0.9469, 0.9621, 0.7573], ["N", 0.642, 0.5412, 0.849], ["O", 0.0097, 0.9774, 0.6923], ["O", 0.905, 0.5046, 0.9107], ["O", 0.2479, 0.4951, 0.8931], ["N", 0.7992, 0.8724, 0.8243], ["O", 0.9361, 0.2322, 0.8654], ["O", 0.0005, 0.4844, 0.6471], ["Zr", 0.8425, 0.0534, 0.9329], ["O", 0.6934, 0.0642, 0.772], ["Zr", 0.3471, 0.1631, 0.8763], ["O", 0.7267, 0.3109, 0.8063], ["Zr", 0.481, 0.5274, 0.874], ["O", 0.207, 0.2204, 0.7646], ["N", 0.0854, 0.5301, 0.7033], ["Zr", 0.1179, 0.1535, 0.725], ["O", 0.831, 0.7225, 0.6435], ["O", 0.4733, 0.9826, 0.96], ["N", 0.315, 0.8827, 0.6893], ["O", 0.8541, 0.1974, 0.9637], ["O", 0.453, 0.5559, 0.7413], ["Zr", 0.8142, 0.5652, 0.8752], ["Zr", 0.1959, 0.3548, 0.794], ["O", 0.8615, 0.1438, 0.6519], ["Zr", 0.715, 0.7046, 0.9296], ["N", 0.4889, 0.1608, 0.9064], ["Zr", 0.8369, 0.0128, 0.8576], ["O", 0.3385, 0.3242, 0.8544], ["O", 0.6861, 0.5327, 0.7926], ["O", 0.2068, 0.3549, 0.9612], ["N", 0.9178, 0.1484, 0.7125], ["O", 0.0299, 0.195, 0.9137], ["N", 0.4845, 0.4841, 0.6516], ["N", 0.9685, 0.1897, 0.8033], ["O", 0.9931, 0.5144, 0.8102], ["Zr", 0.2613, 0.5431, 0.7258], ["O", 0.2442, 0.9807, 0.8547], ["Zr", 0.1355, 0.6726, 0.667], ["Zr", 0.8294, 0.9923, 0.7863], ["O", 0.2955, 0.1477, 0.6459], ["O", 0.9729, 0.6998, 0.6941], ["O", 0.7133, 0.8582, 0.9571]]}, "structure_after_r2scan": {"lattice_angstrom": [[9.567, 5.524, 0.0], [-9.567, 5.524, 0.0], [0.0, 0.0, 46.265]], "sites_fractional": [["Ga", 0.996, 0.4952, 0.6063], ["Ga", 0.165, 0.8326, 0.6055], ["Ga", 0.9983, 0.9992, 0.5992], ["Ga", 0.1614, 0.3332, 0.6061], ["Ga", 0.3272, 0.6658, 0.6066], ["Ga", 0.3292, 0.1609, 0.606], ["Ga", 0.4939, 0.4958, 0.6102], ["Ga", 0.6617, 0.8276, 0.6088], ["Ga", 0.5025, 0.0006, 0.6056], ["Ga", 0.6729, 0.3485, 0.607], ["Ga", 0.8328, 0.6725, 0.6062], ["Ga", 0.8342, 0.1611, 0.6111], ["N", 0.1602, 0.6642, 0.5917], ["N", 0.3331, 0.998, 0.5923], ["N", 0.1652, 0.1675, 0.5919], ["N", 0.3303, 0.4982, 0.5934], ["N", 0.5, 0.8317, 0.5924], ["N", 0.4963, 0.3306, 0.5935], ["N", 0.6588, 0.6622, 0.5932], ["N", 0.8281, 0.9956, 0.5935], ["N", 0.6735, 0.1747, 0.5951], ["N", 0.8382, 0.5087, 0.5919], ["N", 0.0003, 0.8349, 0.591], ["N", 0.9933, 0.3267, 0.593], ["Ga", 0.1658, 0.6659, 0.5503], ["Ga", 0.3336, 0.9997, 0.5503], ["Ga", 0.1682, 0.1686, 0.5495], ["Ga", 0.3342, 0.5004, 0.5512], ["Ga", 0.4999, 0.8326, 0.5507], ["Ga", 0.5001, 0.334, 0.5512], ["Ga", 0.6645, 0.6657, 0.5512], ["Ga", 0.83, 0.9995, 0.5504], ["Ga", 0.6687, 0.1689, 0.5518], ["Ga", 0.8344, 0.5014, 0.5503], ["Ga", 0.9999, 0.8316, 0.5492], ["Ga", 0.9985, 0.3321, 0.5509], ["N", 0.0, 0.5, 0.5365], ["N", 0.1667, 0.8333, 0.5365], ["N", 0.0, 0.0, 0.5365], ["N", 0.1667, 0.3333, 0.5365], ["N", 0.3333, 0.6667, 0.5365], ["N", 0.3333, 0.1667, 0.5365], ["N", 0.5, 0.5, 0.5365], ["N", 0.6667, 0.8333, 0.5365], ["N", 0.5, 0.0, 0.5365], ["N", 0.6667, 0.3333, 0.5365], ["N", 0.8333, 0.6667, 0.5365], ["N", 0.8333, 0.1667, 0.5365], ["Ga", 0.0, 0.5, 0.4942], ["Ga", 0.1667, 0.8333, 0.4942], ["Ga", 0.0, 0.0, 0.4942], ["Ga", 0.1667, 0.3333, 0.4942], ["Ga", 0.3333, 0.6667, 0.4942], ["Ga", 0.3333, 0.1667, 0.4942], ["Ga", 0.5, 0.5, 0.4942], ["Ga", 0.6667, 0.8333, 0.4942], ["Ga", 0.5, 0.0, 0.4942], ["Ga", 0.6667, 0.3333, 0.4942], ["Ga", 0.8333, 0.6667, 0.4942], ["Ga", 0.8333, 0.1667, 0.4942], ["N", 0.1667, 0.6667, 0.4803], ["N", 0.3333, 1.0, 0.4803], ["N", 0.1667, 0.1667, 0.4803], ["N", 0.3333, 0.5, 0.4803], ["N", 0.5, 0.8333, 0.4803], ["N", 0.5, 0.3333, 0.4803], ["N", 0.6667, 0.6667, 0.4803], ["N", 0.8333, 1.0, 0.4803], ["N", 0.6667, 0.1667, 0.4803], ["N", 0.8333, 0.5, 0.4803], ["N", 0.0, 0.8333, 0.4803], ["N", 1.0, 0.3333, 0.4803], ["Ga", 0.1667, 0.6667, 0.438], ["Ga", 0.3333, 1.0, 0.438], ["Ga", 0.1667, 0.1667, 0.438], ["Ga", 0.3333, 0.5, 0.438], ["Ga", 0.5, 0.8333, 0.438], ["Ga", 0.5, 0.3333, 0.438], ["Ga", 0.6667, 0.6667, 0.438], ["Ga", 0.8333, 1.0, 0.438], ["Ga", 0.6667, 0.1667, 0.438], ["Ga", 0.8333, 0.5, 0.438], ["Ga", 0.0, 0.8333, 0.438], ["Ga", 1.0, 0.3333, 0.438], ["N", 0.0, 0.5, 0.4242], ["N", 0.1667, 0.8333, 0.4242], ["N", 0.0, 0.0, 0.4242], ["N", 0.1667, 0.3333, 0.4242], ["N", 0.3333, 0.6667, 0.4242], ["N", 0.3333, 0.1667, 0.4242], ["N", 0.5, 0.5, 0.4242], ["N", 0.6667, 0.8333, 0.4242], ["N", 0.5, 0.0, 0.4242], ["N", 0.6667, 0.3333, 0.4242], ["N", 0.8333, 0.6667, 0.4242], ["N", 0.8333, 0.1667, 0.4242], ["Ga", 0.0, 0.5, 0.3819], ["Ga", 0.1667, 0.8333, 0.3819], ["Ga", 0.0, 0.0, 0.3819], ["Ga", 0.1667, 0.3333, 0.3819], ["Ga", 0.3333, 0.6667, 0.3819], ["Ga", 0.3333, 0.1667, 0.3819], ["Ga", 0.5, 0.5, 0.3819], ["Ga", 0.6667, 0.8333, 0.3819], ["Ga", 0.5, 0.0, 0.3819], ["Ga", 0.6667, 0.3333, 0.3819], ["Ga", 0.8333, 0.6667, 0.3819], ["Ga", 0.8333, 0.1667, 0.3819], ["N", 0.1667, 0.6667, 0.3681], ["N", 0.3333, 1.0, 0.3681], ["N", 0.1667, 0.1667, 0.3681], ["N", 0.3333, 0.5, 0.3681], ["N", 0.5, 0.8333, 0.3681], ["N", 0.5, 0.3333, 0.3681], ["N", 0.6667, 0.6667, 0.3681], ["N", 0.8333, 1.0, 0.3681], ["N", 0.6667, 0.1667, 0.3681], ["N", 0.8333, 0.5, 0.3681], ["N", 0.0, 0.8333, 0.3681], ["N", 1.0, 0.3333, 0.3681], ["H", 0.3333, 1.0, 0.346], ["H", 0.1667, 0.1667, 0.346], ["H", 0.3333, 0.5, 0.346], ["H", 0.5, 0.8333, 0.346], ["H", 0.6667, 0.6667, 0.346], ["H", 0.6667, 0.1667, 0.346], ["H", 0.8333, 0.5, 0.346], ["H", 0.0, 0.8333, 0.346], ["H", 1.0, 0.3333, 0.346], ["Ga", 0.0045, 0.5034, 0.0014], ["Ga", 0.1678, 0.8356, 0.0016], ["Ga", 0.9994, 0.0014, 0.9999], ["Ga", 0.1728, 0.3366, 0.0003], ["Ga", 0.3356, 0.668, 0.9985], ["Ga", 0.3368, 0.1643, 0.9993], ["Ga", 0.5024, 0.5018, 0.9985], ["Ga", 0.6717, 0.8354, 0.9975], ["Ga", 0.4996, 0.9972, 0.9991], ["Ga", 0.6682, 0.3339, 0.0013], ["Ga", 0.8338, 0.6666, 0.9999], ["Ga", 0.8378, 0.1697, 0.0033], ["N", 0.1708, 0.6694, 0.014], ["N", 0.3359, 0.9998, 0.0147], ["N", 0.1691, 0.1668, 0.0134], ["N", 0.3382, 0.5028, 0.0137], ["N", 0.5047, 0.8328, 0.0125], ["N", 0.5018, 0.3352, 0.0133], ["N", 0.6679, 0.6682, 0.0128], ["N", 0.8336, 0.9999, 0.0142], ["N", 0.6663, 0.1658, 0.0139], ["N", 0.8349, 0.5009, 0.0143], ["N", 0.9989, 0.8348, 0.0138], ["N", 0.0069, 0.3377, 0.0145], ["Ga", 0.168, 0.6673, 0.0561], ["Ga", 0.334, 0.0004, 0.0563], ["Ga", 0.1671, 0.1666, 0.0557], ["Ga", 0.3344, 0.5008, 0.0557], ["Ga", 0.5009, 0.8331, 0.0552], ["Ga", 0.4997, 0.3339, 0.0558], ["Ga", 0.6664, 0.667, 0.0554], ["Ga", 0.8329, 0.9987, 0.0562], ["Ga", 0.6654, 0.1659, 0.0562], ["Ga", 0.8334, 0.5004, 0.0563], ["Ga", 0.9996, 0.8337, 0.056], ["Ga", 0.0019, 0.3345, 0.0566], ["N", 0.0, 0.5, 0.07], ["N", 0.1667, 0.8333, 0.07], ["N", 0.0, 0.0, 0.07], ["N", 0.1667, 0.3333, 0.07], ["N", 0.3333, 0.6667, 0.07], ["N", 0.3333, 0.1667, 0.07], ["N", 0.5, 0.5, 0.07], ["N", 0.6667, 0.8333, 0.07], ["N", 0.5, 0.0, 0.07], ["N", 0.6667, 0.3333, 0.07], ["N", 0.8333, 0.6667, 0.07], ["N", 0.8333, 0.1667, 0.07], ["Ga", 0.0, 0.5, 0.1123], ["Ga", 0.1667, 0.8333, 0.1123], ["Ga", 0.0, 0.0, 0.1123], ["Ga", 0.1667, 0.3333, 0.1123], ["Ga", 0.3333, 0.6667, 0.1123], ["Ga", 0.3333, 0.1667, 0.1123], ["Ga", 0.5, 0.5, 0.1123], ["Ga", 0.6667, 0.8333, 0.1123], ["Ga", 0.5, 0.0, 0.1123], ["Ga", 0.6667, 0.3333, 0.1123], ["Ga", 0.8333, 0.6667, 0.1123], ["Ga", 0.8333, 0.1667, 0.1123], ["N", 0.1667, 0.6667, 0.1261], ["N", 0.3333, 1.0, 0.1261], ["N", 0.1667, 0.1667, 0.1261], ["N", 0.3333, 0.5, 0.1261], ["N", 0.5, 0.8333, 0.1261], ["N", 0.5, 0.3333, 0.1261], ["N", 0.6667, 0.6667, 0.1261], ["N", 0.8333, 1.0, 0.1261], ["N", 0.6667, 0.1667, 0.1261], ["N", 0.8333, 0.5, 0.1261], ["N", 0.0, 0.8333, 0.1261], ["N", 1.0, 0.3333, 0.1261], ["Ga", 0.1667, 0.6667, 0.1684], ["Ga", 0.3333, 1.0, 0.1684], ["Ga", 0.1667, 0.1667, 0.1684], ["Ga", 0.3333, 0.5, 0.1684], ["Ga", 0.5, 0.8333, 0.1684], ["Ga", 0.5, 0.3333, 0.1684], ["Ga", 0.6667, 0.6667, 0.1684], ["Ga", 0.8333, 1.0, 0.1684], ["Ga", 0.6667, 0.1667, 0.1684], ["Ga", 0.8333, 0.5, 0.1684], ["Ga", 0.0, 0.8333, 0.1684], ["Ga", 1.0, 0.3333, 0.1684], ["N", 0.0, 0.5, 0.1822], ["N", 0.1667, 0.8333, 0.1822], ["N", 0.0, 0.0, 0.1822], ["N", 0.1667, 0.3333, 0.1822], ["N", 0.3333, 0.6667, 0.1822], ["N", 0.3333, 0.1667, 0.1822], ["N", 0.5, 0.5, 0.1822], ["N", 0.6667, 0.8333, 0.1822], ["N", 0.5, 0.0, 0.1822], ["N", 0.6667, 0.3333, 0.1822], ["N", 0.8333, 0.6667, 0.1822], ["N", 0.8333, 0.1667, 0.1822], ["Ga", 0.0, 0.5, 0.2245], ["Ga", 0.1667, 0.8333, 0.2245], ["Ga", 0.0, 0.0, 0.2245], ["Ga", 0.1667, 0.3333, 0.2245], ["Ga", 0.3333, 0.6667, 0.2245], ["Ga", 0.3333, 0.1667, 0.2245], ["Ga", 0.5, 0.5, 0.2245], ["Ga", 0.6667, 0.8333, 0.2245], ["Ga", 0.5, 0.0, 0.2245], ["Ga", 0.6667, 0.3333, 0.2245], ["Ga", 0.8333, 0.6667, 0.2245], ["Ga", 0.8333, 0.1667, 0.2245], ["N", 0.1667, 0.6667, 0.2384], ["N", 0.3333, 1.0, 0.2384], ["N", 0.1667, 0.1667, 0.2384], ["N", 0.3333, 0.5, 0.2384], ["N", 0.5, 0.8333, 0.2384], ["N", 0.5, 0.3333, 0.2384], ["N", 0.6667, 0.6667, 0.2384], ["N", 0.8333, 1.0, 0.2384], ["N", 0.6667, 0.1667, 0.2384], ["N", 0.8333, 0.5, 0.2384], ["N", 0.0, 0.8333, 0.2384], ["N", 1.0, 0.3333, 0.2384], ["H", 0.3333, 1.0, 0.2604], ["H", 0.1667, 0.1667, 0.2604], ["H", 0.3333, 0.5, 0.2604], ["H", 0.5, 0.8333, 0.2604], ["H", 0.6667, 0.6667, 0.2604], ["H", 0.6667, 0.1667, 0.2604], ["H", 0.8333, 0.5, 0.2604], ["H", 0.0, 0.8333, 0.2604], ["H", 1.0, 0.3333, 0.2604], ["Zr", 0.6887, 0.5701, 0.6681], ["Zr", 0.7412, 0.1435, 0.7302], ["Zr", 0.6253, 0.6618, 0.8133], ["O", 0.7007, 0.4185, 0.6444], ["Zr", 0.0048, 0.6771, 0.9347], ["O", 0.8068, 0.2891, 0.6954], ["Zr", 0.8808, 0.4855, 0.7143], ["Zr", 0.1382, 0.2867, 0.8735], ["Zr", 0.9541, 0.8, 0.7275], ["O", 0.7599, 0.1625, 0.9124], ["O", 0.1453, 0.3896, 0.8347], ["O", 0.4763, 0.6401, 0.8424], ["O", 0.1456, 0.3107, 0.646], ["O", 0.4253, 0.6646, 0.697], ["O", 0.0407, 0.0411, 0.8632], ["O", 0.3816, 0.7532, 0.7438], ["Zr", 0.0038, 0.3119, 0.6795], ["O", 0.5121, 0.1865, 0.8475], ["O", 0.1917, 0.0296, 0.9088], ["O", 0.8344, 0.6649, 0.9598], ["O", 0.7709, 0.9039, 0.8991], ["O", 0.6543, 0.842, 0.6493], ["O", 0.515, 0.0005, 0.6445], ["N", 0.295, 0.1697, 0.7004], ["Zr", 0.842, 0.4745, 0.7839], ["O", 0.3785, 0.9017, 0.8021], ["Zr", 0.9097, 0.2937, 0.8263], ["O", 0.6873, 0.4606, 0.704], ["Zr", 0.5616, 0.067, 0.805], ["O", 0.9943, 0.0268, 0.9599], ["N", 0.1646, 0.9168, 0.7341], ["O", 0.6405, 0.9418, 0.7051], ["O", 0.5169, 0.6404, 0.9088], ["Zr", 0.4662, 0.8227, 0.6678], ["Zr", 0.5656, 0.7355, 0.732], ["O", 0.4068, 0.4125, 0.8001], ["Zr", 0.5061, 0.3202, 0.9329], ["O", 0.9803, 0.6928, 0.8529], ["Zr", 0.8115, 0.9586, 0.682], ["N", 0.6808, 0.0569, 0.842], ["O", 0.1563, 0.8347, 0.9619], ["Ba", 0.2417, 0.6772, 0.8376], ["N", 0.1852, 0.3373, 0.7035], ["Ba", 0.5561, 0.201, 0.6746], ["N", 0.3018, 0.6793, 0.6457], ["O", 0.1711, 0.7914, 0.9073], ["O", 0.9094, 0.6225, 0.7507], ["Ba", 0.1872, 0.9828, 0.7954], ["O", 0.674, 0.3325, 0.9601], ["O", 0.5352, 0.101, 0.7291], ["Zr", 0.6586, 0.1716, 0.8746], ["Ba", 0.4831, 0.3288, 0.7445], ["Zr", 0.3526, 0.9111, 0.7321], ["N", 0.8904, 0.7333, 0.9051], ["Zr", 0.8334, 0.3346, 0.9395], ["O", 0.6401, 0.4933, 0.9062], ["Zr", 0.3378, 0.514, 0.9333], ["O", 0.1831, 0.4647, 0.7662], ["O", 0.1342, 0.8315, 0.6447], ["N", 0.3411, 0.3168, 0.9089], ["O", 0.3272, 0.6452, 0.9593], ["O", 0.9903, 0.5045, 0.9615], ["Zr", 0.5268, 0.3437, 0.8184], ["N", 0.343, 0.1541, 0.9585], ["Zr", 0.3048, 0.3179, 0.6691], ["Zr", 0.1978, 0.9744, 0.6798], ["O", 0.7412, 0.7615, 0.7061], ["O", 0.5114, 0.5034, 0.9576], ["Zr", 0.0635, 0.8676, 0.8778], ["O", 0.8161, 0.346, 0.7499], ["Zr", 0.1758, 0.1657, 0.9379], ["O", 0.7953, 0.3609, 0.8616], ["O", 0.643, 0.7649, 0.7745], ["O", 0.4564, 0.1764, 0.7913], ["Zr", 0.3288, 0.9708, 0.9353], ["O", 0.9398, 0.9446, 0.7559], ["N", 0.6388, 0.5241, 0.8486], ["O", 0.0072, 0.9617, 0.6922], ["O", 0.8991, 0.4906, 0.9105], ["O", 0.2372, 0.4764, 0.8928], ["N", 0.7928, 0.8554, 0.8239], ["O", 0.9324, 0.2103, 0.8643], ["O", 0.9991, 0.4769, 0.6462], ["Zr", 0.8394, 0.042, 0.9331], ["O", 0.6867, 0.0432, 0.7717], ["Zr", 0.3465, 0.1466, 0.8758], ["O", 0.7284, 0.289, 0.8054], ["Zr", 0.4789, 0.51, 0.8736], ["O", 0.2019, 0.2004, 0.7642], ["N", 0.0814, 0.515, 0.7025], ["Zr", 0.1122, 0.1386, 0.7246], ["O", 0.828, 0.7219, 0.6436], ["O", 0.471, 0.9733, 0.9601], ["N", 0.3128, 0.8692, 0.6898], ["O", 0.8529, 0.1882, 0.9637], ["O", 0.4493, 0.5369, 0.7392], ["Zr", 0.8106, 0.5485, 0.8745], ["Zr", 0.1914, 0.337, 0.7927], ["O", 0.8635, 0.1323, 0.6507], ["Zr", 0.7119, 0.6971, 0.9282], ["N", 0.4878, 0.1501, 0.9064], ["Zr", 0.8301, 0.9892, 0.8581], ["O", 0.3415, 0.3063, 0.8526], ["O", 0.6796, 0.5094, 0.7925], ["O", 0.2033, 0.3436, 0.9604], ["N", 0.9136, 0.1319, 0.7111], ["O", 0.0256, 0.1776, 0.9129], ["N", 0.487, 0.4789, 0.6518], ["N", 0.9638, 0.1752, 0.8005], ["O", 0.9924, 0.4971, 0.8098], ["Zr", 0.2578, 0.5297, 0.7252], ["O", 0.2442, 0.9636, 0.8543], ["Zr", 0.1312, 0.6596, 0.6673], ["Zr", 0.8243, 0.9743, 0.7858], ["O", 0.2943, 0.1412, 0.6456], ["O", 0.9642, 0.6807, 0.6935], ["O", 0.7093, 0.8493, 0.9571]]}, "definitions": "The barrier for holes is the channel's valence edge less the insulator's, and that for electrons is the insulator's conduction edge less the channel's. By our own rule, the glass's valence edge passes over one filled level for every 20 anions, which in oxides usually puts it 0.2 to 0.7 eV under the highest, and with nitrogen can put it further. Its conduction edge passes over up to as many empty levels that are spread over fewer than ten atoms.", "run_times": ["r²SCAN and HSE06 on the channel's crystal (4 atoms): 11 s on 16 vCPUs (Intel Xeon).", "melt, quench and vibrations of the glass with PET-MAD, 6 runs (101 atoms): 837 to 1,061 s each on 4 vCPUs (Intel Xeon).", "r²SCAN relaxation of the glass in the DFT code, 6 runs (101 atoms): 214 to 710 s each on 16 vCPUs (Intel Xeon).", "levels of the glass in the DFT code, once with HSE06 and twice with dielectric-dependent PBE0, 6 runs (101 atoms): 365 to 1,141 s each on 16 vCPUs (Intel Xeon).", "melt and quench of the insulator on the channel with PET-MAD, 10 runs (285 atoms): 1,297 to 2,014 s each on 16 vCPUs (AMD EPYC).", "r²SCAN relaxation of the stack in the DFT code, 10 runs (375 atoms): 410 to 1,495 s each on 16 vCPUs (Intel Xeon)."]}